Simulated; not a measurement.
{"formula": "SrHgO2", "space_group": "R-3m", "property": "dielectric response", "method": {"name": "r²SCAN perturbation theory, at 0 K", "program": "dft", "known_error": "In our tests against measurements, in r²SCAN, electronic permittivities of main-group and closed-shell compounds were typically 4% too high (65 crystals), and static ones under 20 were 4% off (85, mostly measured at room temperature)."}, "notes": ["The indices and the reflectance, at normal incidence, hold well below the gap and above the vibrations, and the polarisability is by Clausius and Mossotti's relation. A single permittivity is a mean over directions, and the single index and the reflectance follow from the mean electronic permittivity. The principal indices are listed lowest first, and the birefringence is their spread.", "Tensors have x along a and y in the plane of a and b, and a Born tensor is that of the atom at its site's listed position, with a row for each direction of the field.", "The listed frequencies are harmonic, at Γ and transverse, with each degenerate set given once. Stability away from Γ wasn't calculated.", "The values leave out spin–orbit coupling.", "The remaining notes are on the crystal's structure and ground state.", "A measured crystal that otherwise matches it is reported with a distortion to a lower symmetry, which the calculated one lacks.", "The gap in r²SCAN is typically 20 to 30% too narrow, by our tests."], "caution": "Some of these results are doubtful; see the notes after them.", "values": {"static_permittivity": 6.87, "electronic_permittivity": 3.55, "ionic_permittivity": 3.32, "refractive_index": 1.88, "principal_refractive_indices": [1.788, 1.788, 2.061], "birefringence": 0.274, "reflectance_below_the_gap": 0.094, "electronic_polarisability_Å3_per_formula_unit": 8.86, "static_permittivity_tensor": [[6.25, 0, 0], [0, 6.25, 0], [0, 0, 8.1]], "electronic_permittivity_tensor": [[3.2, 0, 0], [0, 3.2, 0], [0, 0, 4.25]], "born_charges_e": [{"site": "Sr", "mean": 2.59, "tensor": [[2.49, 0, 0], [0, 2.49, 0], [0, 0, 2.79]]}, {"site": "Hg", "mean": 1.11, "tensor": [[0.27, 0, 0], [0, 0.27, 0], [0, 0, 2.78]]}, {"site": "O", "mean": -1.85, "tensor": [[-1.38, 0, 0], [0, -1.38, 0], [0, 0, -2.78]]}], "infrared_active_frequencies_cm-1": [94, 173, 272, 612], "permittivity_that_each_adds": [0.39, 0.75, 1.65, 0.53], "other_optical_frequencies_cm-1": [232, 656], "highest_polar_longitudinal_frequency_cm-1": 721}, "structure": {"cell": {"a": 3.834, "c": 19.059}, "sites": [["Sr", "3a", 0, 0, 0], ["Hg", "3b", 0, 0, 0.5], ["O", "6c", 0, 0, 0.3969]], "relaxed_in": "r²SCAN", "starting_structure": "a measured one from the Crystallography Open Database"}, "ground_state": {"method": "r²SCAN", "program": "dft", "energy_above_hull_meV_per_atom": 0, "magnetic_order": "none"}, "notes_on_the_results": {"notes": ["The k-mesh may be coarse for the vibrations. It wasn't refined further, since a small error in their forces would change the static permittivity by under 4%.", "Of the 3.32 that the ions add to the mean permittivity, 1.65 comes from the vibration at 272 cm⁻¹ (kinetic energy 86% O and 13% Sr), 0.75 from that at 173 cm⁻¹ (73% Sr and 24% Hg) and 0.53 from that at 612 cm⁻¹ (87% O and 13% Hg). The lowest vibration that adds 0.1 or more is at 94 cm⁻¹ (60% Sr and 36% Hg), and adds 0.39. The polar vibrations' mean frequency, weighted by what each adds and taken over inverse squares, is 189 cm⁻¹.", "The lowest optical vibration's kinetic energy is 60% Sr and 36% Hg, and the highest one's 100% O.", "The structure's symmetry forbids piezoelectricity.", "The remaining notes are on the crystal's structure and ground state.", "The crystal's relaxation began in space group P3_221 with 12 atoms in the primitive cell, and ended within 0.03 Å of the higher symmetry of space group R-3m."]}, "run_times": {"this_property": ["r²SCAN DFPT Γ-point phonons, permittivity and Born charges with their ground state (4 atoms, 108 k-points, further k-points of its own for the field's response): 31 s on 4 vCPUs (Intel Xeon)."]}}